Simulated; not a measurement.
{"formula": "C2H6OSe", "space_group": "P-1", "property": "Bader charges", "method": {"name": "r²SCAN+rVV10, with Bader's analysis of the density", "program": "our DFT code", "known_error": "In our tests on over 100 crystals, our DFT code's and VASP's mean charges of an element differed by 0.01 e in the median, and by about 0.3 e at most, in perchlorates, where our DFT code's match a calculation with all the electrons."}, "notes": ["Sites are numbered by element in the order of the structure's list, and are given only where an element's atoms differ by 0.05 e or more.", "A Bader charge is not an oxidation state: in a salt it's usually smaller, and in an alloy it also counts how the atoms share the space.", "Our own script averages the atoms' charges, and gives any maximum of the density on a bond between two like atoms of a non-metal or metalloid to those atoms.", "The remaining notes are on the crystal's structure and ground state.", "In a crystal of molecules, the gap in r²SCAN+rVV10 was typically 35 to 45% narrower than by G₀W₀ in our tests."], "values": {"mean_charges_e": {"C": -0.3, "H": 0.08, "O": -1.12, "Se": 1.24}, "charges_of_unlike_sites_e": {"H1": 0.09, "H2": 0.1, "H3": 0.09, "H4": 0.08, "H5": 0.05, "H6": 0.08}, "mean_basin_volumes_Å3": {"C": 11.4, "H": 5.9, "O": 17.1, "Se": 19.4}}, "structure": {"cell": {"a": 4.934, "b": 5.914, "c": 6.817, "alpha": 107.62, "beta": 89.86, "gamma": 95.22}, "sites": [["C", "2i", 0.189, 0.2569, 0.0083], ["C", "2i", 0.2034, 0.3532, 0.6196], ["H", "2i", -0.032, 0.2562, 0.0056], ["H", "2i", -0.0147, 0.3667, 0.6348], ["H", "2i", 0.2556, 0.1501, 0.1015], ["H", "2i", 0.2605, 0.2989, 0.4591], ["H", "2i", 0.3231, 0.5151, 0.7097], ["H", "2i", 0.2875, 0.4384, 0.0573], ["O", "2i", 0.3714, 0.8727, 0.2581], ["Se", "2i", 0.2864, 0.0971, 0.7267]], "relaxed_in": "r²SCAN+rVV10", "starting_structure": "a measured one from the Crystallography Open Database"}, "ground_state": {"method": "r²SCAN+rVV10", "program": "our DFT code", "energy_above_hull_meV_per_atom": 243, "magnetic_order": "none"}, "notes_on_the_results": {"notes": ["The remaining notes are on the crystal's structure and ground state.", "Its volume ends 6% smaller than in the measured structure from which it began. The calculation leaves out thermal and zero-point expansion."]}, "run_times": {"this_property": ["Our DFT code, r²SCAN+rVV10 single point with Bader charges (20 atoms, 240 k-points): 16 s on 16 vCPUs (Intel Xeon)."]}}